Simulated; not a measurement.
{"series": "Permittivity and gap: Ruddlesden–Popper Srₙ₊₁ZrₙO₃ₙ₊₁, as a (001) film at −2% biaxial strain", "what_changes": "n", "about": "These values are gathered from the members' own records, and the series may have further members that aren't given here. A pair of members is compared in the methods that have both. The methods disagree on it if two put it in opposite orders, each by more than any stated margin, and it's otherwise too close to tell if one is within that margin. Signs are counted likewise. A percentage is null where the mean size is within the margin. Agreement between methods doesn't show that they're right.", "quantities": [{"quantity": "1000 over the static permittivity normal to the film", "methods_and_checks": ["DFT in VASP at 0 K, in small ordered cells, from structures that the learned potential PET-MAD proposed. Each functional has its own relaxations. A ferroelectric cell's permittivity is that of one frozen domain. So a dopant or strain that makes it more polar can lower it here, and yet raise it at room temperature, by bringing the Curie point nearer. No such permittivity has a check against measurements. Of the checks against measurements that bear on such cells, r²SCAN+rVV10 passed 2 and missed 1, as the members' records say."], "members": [{"member": "1", "r²SCAN+rVV10": 69.1, "PBEsol": 66.1, "LDA": 69.8}, {"member": "2", "note": "By formal charges, its ions' shifts give a polarisation in µC/cm² of 3.3 in r²SCAN+rVV10, 4.5 in PBEsol and 4.5 in the LDA.", "r²SCAN+rVV10": 52.3, "PBEsol": 49.0, "LDA": 52.2}, {"member": "3", "note": "Its own record lists a doubt.", "r²SCAN+rVV10": 44.0, "PBEsol": 40.8, "LDA": 43.4}, {"member": "∞, the perovskite", "r²SCAN+rVV10": 24.3, "PBEsol": 22.2, "LDA": 25.4}], "agreement": {"margin": 0.6, "all methods": {"on_each_member's_sign": {"agree": 4, "disagree": 0}, "on_each_pair's_order": {"agree": 6, "disagree": 0}}, "PBEsol against r²SCAN+rVV10": {"on_each_member's_sign": {"agree": 4, "disagree": 0}, "on_each_pair's_order": {"agree": 6, "disagree": 0}, "mean_difference": -2.9, "mean_absolute_difference_as_percent_of_the_mean_size": 6.1, "mean_absolute_difference_in_changes_between_members_as_percent_of_their_mean_size": 2.7}, "LDA against r²SCAN+rVV10": {"on_each_member's_sign": {"agree": 4, "disagree": 0}, "on_each_pair's_order": {"agree": 6, "disagree": 0}, "mean_difference": 0.275, "mean_absolute_difference_as_percent_of_the_mean_size": 1.3, "mean_absolute_difference_in_changes_between_members_as_percent_of_their_mean_size": 4.1}}}, {"quantity": "1000 over the mean static permittivity", "methods_and_checks": ["DFT in VASP at 0 K, in small ordered cells, from structures that the learned potential PET-MAD proposed. Each functional has its own relaxations. A ferroelectric cell's permittivity is that of one frozen domain. So a dopant or strain that makes it more polar can lower it here, and yet raise it at room temperature, by bringing the Curie point nearer. No such permittivity has a check against measurements. Of the checks against measurements that bear on such cells, r²SCAN+rVV10 passed 2 and missed 1, as the members' records say."], "members": [{"member": "1", "r²SCAN+rVV10": 40.3, "PBEsol": 40.2, "LDA": 43.8}, {"member": "2", "note": "By formal charges, its ions' shifts give a polarisation in µC/cm² of 3.3 in r²SCAN+rVV10, 4.5 in PBEsol and 4.5 in the LDA.", "r²SCAN+rVV10": 37.4, "PBEsol": 35.9, "LDA": 38.5}, {"member": "3", "note": "Its own record lists a doubt.", "r²SCAN+rVV10": 35.4, "PBEsol": 33.5, "LDA": 35.6}, {"member": "∞, the perovskite", "r²SCAN+rVV10": 31.0, "PBEsol": 28.8, "LDA": 32.1}], "agreement": {"margin": 0.5, "all methods": {"on_each_member's_sign": {"agree": 4, "disagree": 0}, "on_each_pair's_order": {"agree": 6, "disagree": 0}}, "PBEsol against r²SCAN+rVV10": {"on_each_member's_sign": {"agree": 4, "disagree": 0}, "on_each_pair's_order": {"agree": 6, "disagree": 0}, "mean_difference": -1.42, "mean_absolute_difference_as_percent_of_the_mean_size": 4.0, "mean_absolute_difference_in_changes_between_members_as_percent_of_their_mean_size": 22.4}, "LDA against r²SCAN+rVV10": {"on_each_member's_sign": {"agree": 4, "disagree": 0}, "on_each_pair's_order": {"agree": 6, "disagree": 0}, "mean_difference": 1.48, "mean_absolute_difference_as_percent_of_the_mean_size": 4.1, "mean_absolute_difference_in_changes_between_members_as_percent_of_their_mean_size": 33.1}}}, {"quantity": "the permittivity between fields of ±1 MV/cm normal to the film", "methods_and_checks": ["DFT in VASP at 0 K, in small ordered cells, from structures that the learned potential PET-MAD proposed. Each functional has its own relaxations. For such cells it has no check against measurements."], "members": [{"member": "1", "r²SCAN+rVV10": 14.5, "PBEsol": 15.1, "LDA": 14.3}, {"member": "2", "r²SCAN+rVV10": 19.1, "PBEsol": 20.5, "LDA": 19.2}, {"member": "3", "note": "Its own record lists a doubt.", "r²SCAN+rVV10": 22.7, "PBEsol": 24.4, "LDA": 23.0}, {"member": "∞, the perovskite", "r²SCAN+rVV10": 41.2, "PBEsol": 45.3, "LDA": 39.0}], "agreement": {"margin": 1.2, "all methods": {"on_each_member's_sign": {"agree": 4, "disagree": 0}, "on_each_pair's_order": {"agree": 6, "disagree": 0}}, "PBEsol against r²SCAN+rVV10": {"on_each_member's_sign": {"agree": 4, "disagree": 0}, "on_each_pair's_order": {"agree": 6, "disagree": 0}, "mean_difference": 1.95, "mean_absolute_difference_as_percent_of_the_mean_size": 8.0, "mean_absolute_difference_in_changes_between_members_as_percent_of_their_mean_size": 12.9}, "LDA against r²SCAN+rVV10": {"on_each_member's_sign": {"agree": 4, "disagree": 0}, "on_each_pair's_order": {"agree": 6, "disagree": 0}, "mean_difference": -0.5, "mean_absolute_difference_as_percent_of_the_mean_size": 2.9, "mean_absolute_difference_in_changes_between_members_as_percent_of_their_mean_size": 9.3}}}, {"quantity": "the gap, in eV", "methods_and_checks": ["DFT in VASP at 0 K, in small ordered cells, from structures that the learned potential PET-MAD proposed. Each functional has its own relaxations, but for the hybrids and any G₀W₀, which are on the r²SCAN+rVV10 structures. Of the checks against measurements that bear on such cells, HSE06 passed 1 and missed none, as the members' records say."], "members": [{"member": "1", "r²SCAN+rVV10": 4.39, "PBEsol": 3.79, "LDA": 3.8, "HSE06": 5.47, "dielectric-dependent hybrid": 6.1}, {"member": "2", "r²SCAN+rVV10": 4.42, "PBEsol": 3.88, "LDA": 3.88, "HSE06": 5.48, "dielectric-dependent hybrid": 6.03}, {"member": "3", "note": "Its own record lists a doubt.", "r²SCAN+rVV10": 4.4, "PBEsol": 3.84, "LDA": 3.83, "HSE06": 5.48, "dielectric-dependent hybrid": 5.99}, {"member": "∞, the perovskite", "r²SCAN+rVV10": 4.35, "PBEsol": 3.81, "LDA": 3.83, "HSE06": 5.42, "dielectric-dependent hybrid": 5.84}], "agreement": {"margin": 0.02, "all methods": {"on_each_member's_sign": {"agree": 4, "disagree": 0}, "on_each_pair's_order": {"agree": 1, "disagree": 3, "too_close_to_tell": 2}}, "PBEsol against r²SCAN+rVV10": {"on_each_member's_sign": {"agree": 4, "disagree": 0}, "on_each_pair's_order": {"agree": 3, "disagree": 0, "too_close_to_tell": 3}, "mean_difference": -0.56, "mean_absolute_difference_as_percent_of_the_mean_size": 12.8, "mean_absolute_difference_in_changes_between_members_as_percent_of_their_mean_size": 90.9}, "LDA against r²SCAN+rVV10": {"on_each_member's_sign": {"agree": 4, "disagree": 0}, "on_each_pair's_order": {"agree": 2, "disagree": 1, "too_close_to_tell": 3}, "mean_difference": -0.555, "mean_absolute_difference_as_percent_of_the_mean_size": 12.6, "mean_absolute_difference_in_changes_between_members_as_percent_of_their_mean_size": 109.1}, "HSE06 against r²SCAN+rVV10": {"on_each_member's_sign": {"agree": 4, "disagree": 0}, "on_each_pair's_order": {"agree": 3, "disagree": 0, "too_close_to_tell": 3}, "mean_difference": 1.07, "mean_absolute_difference_as_percent_of_the_mean_size": 24.4, "mean_absolute_difference_in_changes_between_members_as_percent_of_their_mean_size": 31.8}, "dielectric-dependent hybrid against r²SCAN+rVV10": {"on_each_member's_sign": {"agree": 4, "disagree": 0}, "on_each_pair's_order": {"agree": 3, "disagree": 1, "too_close_to_tell": 2}, "mean_difference": 1.6, "mean_absolute_difference_as_percent_of_the_mean_size": 36.4, "mean_absolute_difference_in_changes_between_members_as_percent_of_their_mean_size": 309.1}}}]}